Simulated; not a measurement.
{"formula": "CoInTiS3", "space_group": "P2_1/m", "property": "lattice thermal conductivity", "of": {"temperature_K": 600}, "method": {"name": "the phonons' Boltzmann equation with three-phonon, four-phonon and isotope scattering but none by spins, and wave-like tunnelling between branches, on forces from r²SCAN+rVV10", "program": "The DFT code, phono3py 4.13 and FourPhonon 1.3, with our own scripts for the force constants", "known_error": "In our tests near 300 K, some in PBEsol, crystals that were too anharmonic for this method or had imaginary modes came out at 0.3 to 4 times the measured value."}, "notes": ["The crystal is taken as perfectly ordered, and any mixing of its elements on one kind of site, as in a solid solution, would usually lower the conductivity, and greatly if their masses differ widely.", "The forces are those of the antiferromagnetic state that was calculated, at 0 K. Heat that the spins carry is left out, and so is their scattering of phonons. That scattering would lower the lattice's part, above all where the spins are disordered. In our test at 300 K, MnF₂, MnO and MnTe, and NiO and Fe₂O₃ with a U, came out at 0.7 to 1.4 times their measured conductivities, but Cr₂O₃ at 3.4 times.", "Wavevectors q are in the reciprocal axes of the conventional cell.", "The remaining notes are on the crystal's structure and ground state.", "A non-collinear magnetic order, of which none was calculated, may be lower.", "r²SCAN's large moments can open a gap in a chalcogenide or pnictide of Fe, Co or Ni that is really a metal, as FeSe is, though a real gap may also be over twice as wide.", "r²SCAN+rVV10 can choose the wrong magnetic order, or give one to a crystal that really has none.", "r²SCAN puts the magnetic metals Cr, Fe and Co too low in energy beside many of their compounds, so this crystal's energy above the hull may be too high."], "caution": "Some of these results are doubtful; see the notes after them.", "values": {"conductivity_W_per_m_K": null}, "structure": {"cell": {"a": 7.61, "b": 3.477, "c": 9.832, "beta": 114.21}, "sites": [["Co", "2e", 0.0619, 0.25, 0.1167], ["In", "2e", 0.3198, 0.25, 0.7869], ["Ti", "2e", 0.7113, 0.25, 0.6627], ["S", "2e", 0.0741, 0.25, 0.347], ["S", "2e", 0.5469, 0.25, 0.3822], ["S", "2e", 0.7667, 0.25, 0.9191]], "relaxed_in": "r²SCAN+rVV10", "starting_structure": "a calculated one from the Alexandria database"}, "ground_state": {"method": "r²SCAN+rVV10", "program": "dft", "energy_above_hull_meV_per_atom": 87, "magnetic_order": "antiferromagnetic"}, "notes_on_the_results": {"notes": ["The conductivity isn't settled, since at 600 K the calculated widths of its phonons are on average 9.8% of their frequencies, and we trust this perturbation theory only up to 8%. Without four-phonon scattering, whose calculated rates are unsure once they are so high, the mean width would be 5.0%. The fitted force constants give no imaginary phonon.", "The solution itself came to 0.74 W/(m K), as a mean over directions. That and the figures below may be far off, and count as no values. In our tests, crystals that were too anharmonic mostly came out at 0.4 to 0.9 times their measured conductivities, but CuI at 4 times. The force constants were fitted to the forces in 118 randomly displaced supercells, with Born charges found by perturbation theory with PBEsol+U, on the crystal as relaxed in that, with a U of 3.32 eV on Co.", "By direction, the solution came to 0.33 W/(m K) along a, 1.32 along b and 0.43 along c, and its principal values are 0.27, 0.62 and 1.32. The lowest lies 23° from a.", "The heat capacity is 2.04 MJ/(m³ K). In displacements as large as classical thermal motion's, the cubic forces are 29% of the harmonic ones. The strongest bonds set that figure, which says little of a loosely held atom. Over all the modes, most of which carry little heat, the phonons' widths are on average 9.8% of their frequencies, and would be 5.0% without four-phonon scattering. Four-phonon collisions make 31% of the scattering of those that carry the heat.", "Half of the heat is carried by phonons below 85 cm⁻¹, and nine tenths below 251, in a spectrum that reaches 392. Half is carried by free paths of over 1.6 nm, in modes that hold 5.0% of the heat capacity. Half is carried by phonons that are faster than 1.8 km/s, and half by those that live longer than 0.86 ps. These medians follow whichever modes still carry the heat, so more scattering can raise them. Those figures are of the mean over directions. In the worst one, half of the heat is carried by modes that hold 0.07% of the heat capacity, and the carriers' velocities have a median component that way of 1.4 km/s, and their lifetimes a median of 7.3 ps. In the best, those are 5.3%, 1.6 km/s and 0.80 ps.", "By frequency, in steps of 50 cm⁻¹ from zero, the shares of the heat are 34, 23, 20, 10, 3 and 6%, with 4% above 300. By branch, counted from the lowest at each wavevector, the first 6 carry 13, 12, 6, 4, 3 and 3%, and the other 30 together 60%.", "These are the 8 modes with the largest shares of the heat on this mesh of 833 wavevectors, each with its number of equivalent wavevectors, its frequency, speed and lifetime, and their joint share: branch 2 at q = (0, 0, 1/7), ×2, 14 cm⁻¹, 2.4 km/s, 22 ps, 1.6%; branch 1 at q = (1/7, 1/17, 0), ×4, 19 cm⁻¹, 1.9 km/s, 16 ps, 1.6%; branch 3 at q = (1/7, 1/17, −1/7), ×4, 30 cm⁻¹, 3.3 km/s, 5.5 ps, 1.5%; branch 1 at q = (0, 1/17, 0), ×2, 11 cm⁻¹, 2.0 km/s, 25 ps, 1.4%; branch 1 at q = (1/7, 1/17, −1/7), ×4, 18 cm⁻¹, 2.0 km/s, 14 ps, 1.4%; branch 1 at q = (0, 0, 1/7), ×2, 11 cm⁻¹, 2.0 km/s, 28 ps, 1.4%; branch 2 at q = (1/7, 0, 0), ×2, 15 cm⁻¹, 2.1 km/s, 20 ps, 1.4%; branch 2 at q = (0, 1/17, 0), ×2, 14 cm⁻¹, 2.4 km/s, 16 ps, 1.4%. The modes nearest Γ also stand for the longer waves that the mesh misses, so their shares, and those of the lowest frequencies, depend on the mesh. The four-phonon rates are sampled at random, so the lifetime and share of a mode that is scattered mostly that way can be far off.", "It would be 54% higher without four-phonon scattering, the same with one isotope of each element, and 1% lower by relaxation times, which treat every collision as resisting the flow. Tunnelling between modes gives 29% of it, or 0.21 W/(m K), which is left out of the shares of the heat above. Our own correction for the longest sound waves, which phono3py's mesh samples poorly, gives 6% of the conductivity. In grains of 100 nm, whose walls scatter every phonon, it is 0.70 W/(m K), or 95% as much. That includes 0.21 W/(m K) of tunnelling, which was calculated again with the walls' scattering added to the modes' widths. Of the heat in those grains, tunnelling aside, half is carried below 95 cm⁻¹ and nine tenths below 257, and the lowest three branches carry 26%. With tunnelling, the conductivity within such a grain is 0.29 W/(m K) along a, 1.27 along b and 0.40 along c. Tunnelling isn't calculated again for the mean values without four-phonon scattering and with one isotope of each element, but is held at 0.21 W/(m K).", "By the fitted force constants, the lowest optical mode at Γ is 32 cm⁻¹, moving the atoms mostly along b, with 99% of its kinetic energy on In; and the lowest mode of the waves that double the cell, at q = (1/2, 0, 1/2), is 26 cm⁻¹, moving the atoms mostly along b, with 65% of its kinetic energy on In, 17% on S and 10% on Co. Under 40 cm⁻¹ the fit can be off by tens of cm⁻¹, and can hide a weak instability. A mode can be low because its atoms are heavy, so these shares needn't show which atom is held most loosely.", "At 600 K its phonons are strongly damped. Heat then also shifts their frequencies, which is left out, and can change the value by a third or more.", "A separate calculation of its harmonic spectrum, by frozen waves, found no imaginary mode at its own wavevectors.", "The remaining notes are on the crystal's structure and ground state.", "The crystal's relaxation moved far from the starting structure."]}, "run_times": {"this_property": ["Drawing of randomly displaced supercells: 1 s on 4 vCPUs (Intel Xeon).", "r²SCAN+rVV10 single point, 122 runs (spin-polarised): from 13 s (36 atoms, 10 k-points) to 97 s (60 atoms, 10 k-points) on 16 vCPUs, summing to 68 min.", "PBEsol+U single point, 4 runs (12 atoms, spin-polarised): from 13 s (24 k-points, light settings) to 20 s (48 k-points) on 4 vCPUs (AMD EPYC), summing to 66 s.", "PBEsol+U single point (12 atoms, 192 k-points, spin-polarised): 14 s on 16 vCPUs (AMD EPYC).", "PBEsol+U search for the lowest filling of the orbitals, 2 runs (12 atoms, 15 k-points, spin-polarised, light settings): 12 to 25 s each on 4 vCPUs (AMD EPYC).", "PBEsol+U relaxation, 2 runs (12 atoms, spin-polarised): 25 s (72 k-points, 8 steps) and 25 s (160 k-points, 2 steps) on 16 vCPUs (AMD EPYC).", "PBEsol+U single point with band energies, 3 runs (12 atoms, 160 k-points, spin-polarised): from 12 s (bands at 11 k-points) to 25 s (bands at 43 k-points) on 16 vCPUs (AMD EPYC), summing to 57 s.", "PBEsol+U DFPT permittivity and Born charges with their ground state (12 atoms, 160 k-points, 390-point k-mesh for the density and further k-points of its own for the field's response, spin-polarised): 6.0 min on 16 vCPUs (AMD EPYC).", "phono3py and FourPhonon, phonon Boltzmann transport with three-phonon scattering and randomly sampled four-phonon processes, after a fit of force constants to given forces (12 atoms, 833 three-phonon q-points): 8.0 min on 16 vCPUs (Intel Xeon).", "Together these used 22 vCPU-hours."]}}